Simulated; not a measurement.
{"formula": "Na3Ba2UO6", "space_group": "C2/m", "property": "relaxed structure and formation energy", "method": {"name": "r²SCAN+U (U = 1 eV on uranium)", "program": "dft", "known_error": "On oxides and halides of Ce and uranium in our tests, it missed measured formation enthalpies by 0.04 eV per atom on average."}, "notes": ["A learned potential took the relaxation's first steps, and DFT finished it. No distortion of lower symmetry was looked for, except any that an order of spins or orbitals brings, so the crystal may be unstable against one.", "The values with spin–orbit coupling rest on a further run, with no atom moved and the spins started along c. All the others leave it out.", "The hull is built from a list of measured and predicted phases of these elements, in the same method. Most of those were relaxed by a learned potential and then loosely by DFT, which in a few left the potential's cell as it was.", "The energies of the metals with a U, and of O₂, F₂ and Cl₂, each have a shift that is fitted to measured formation enthalpies.", "A label such as Na1 counts that element's sites, in the structure's order.", "The formation energy is relative to bcc Na, bcc Ba, uranium's fitted energy and O₂'s fitted energy.", "Our list of phases has no other structure of this formula, so none was compared.", "The moments on uranium are the spins alone, without the orbital moment, which opposes the spin and is usually as large or larger. The real moments on uranium, and their order, may be quite different, or they may vanish.", "Uranium has no stable isotope, so this crystal is radioactive.", "The formation energy isn't corrected for spin–orbit coupling.", "In our tests on UO₂, CeO₂ and CeF₃, the gap in r²SCAN+U was about 1 to 3 eV too narrow (against the measured gaps in Chen and Kaltsoyannis, J. Phys. Chem. C 126, 11426, 2022; Lukens et al., Chemical Science, 2023; and Itoh et al., Journal of Luminescence, 2009).", "With spin–orbit coupling a gap in r²SCAN+U is usually too narrow, so it needn't be nearer the real one than the gap without.", "r²SCAN+U can choose the wrong magnetic order, or give one to a crystal that really has none."], "caution": "Some of these results are doubtful; see the notes after them.", "values": {"formation_energy_eV_per_atom": -2.697, "energy_above_hull_meV_per_atom": 42, "band_gap_eV": 2.43, "gap_is_direct": true, "least_direct_gap_eV": 2.43, "density_g_per_cm3": 5.48, "volume_Å3_per_atom": 17.12, "magnetic_order": "ferromagnetic", "kind_of_order_is_decided_in_this_method": false, "net_moment_μB_per_formula_unit": 1.0, "band_gap_with_spin_orbit_eV": 2.27, "dimensions_of_bonding": 3, "is_polar": false, "nearest_neighbours_Å": {"U–O": 2.17, "Na–O": 2.37, "Ba–O": 2.66}, "neighbours": {"Na1": "6 O (4 at 2.56 and 2 at 2.84 Å) [NaO₆ octahedron, uneven bonds, angles 75 to 105°]", "Na2": "4 O (2 at 2.37 and 2 at 2.40 Å) [NaO₄, with angles of 81, 100 and 178°]", "Ba": "6 O (2 at 2.66, 2 at 2.68 and 2 at 2.72 Å)", "U": "6 O (4 at 2.17 and 2 at 2.18 Å) [UO₆ octahedron]", "O1": "1 U at 2.18 Å, 3 Na (2 at 2.37 and 1 at 2.84 Å) and 2 Ba at 2.66 Å", "O2": "1 U at 2.17 Å, 2 Na at 2.40 and 2.56 Å and 2 Ba at 2.68 and 2.72 Å"}, "shortest_distances_of_other_pairs_Å": {"Na–Na": 3.04, "Na–U": 3.33, "Na–Ba": 3.55, "Ba–Ba": 3.69, "Ba–U": 3.75}, "lowest_mixture_of_other_formulas": [{"formula": "Na5UO5", "space_group": "C2/m", "share_of_atoms": 0.458, "formation_energy_eV_per_atom": -2.355, "structure_is_from": "Alexandria"}, {"formula": "NaBa3UO6", "space_group": "R-3c", "share_of_atoms": 0.458, "formation_energy_eV_per_atom": -3.105, "structure_is_by_analogy": true}, {"formula": "BaO", "space_group": "Fm-3m", "share_of_atoms": 0.083, "formation_energy_eV_per_atom": -2.833, "structure_is_from": "the Materials Project"}], "energy_above_that_mixture_meV_per_atom": 42}, "structure": {"cell": {"a": 6.38, "b": 11.572, "c": 5.912, "beta": 109.72}, "sites": [["Na", "2a", 0, 0, 0], ["Na", "4g", 0, 0.3685, 0], ["Ba", "4h", 0, 0.1703, 0.5], ["U", "2d", 0, 0.5, 0.5], ["O", "4i", 0.2775, 0, 0.7111], ["O", "8j", 0.2046, 0.3656, 0.7251]], "relaxed_in": "r²SCAN+U (U = 1 eV on uranium)", "before_relaxation": {"source": "a calculated one from the Alexandria database", "space_group": "C2/m", "cell": {"a": 6.445, "b": 11.655, "c": 6.012, "beta": 109.43}, "sites": [["Na", "2a", 0, 0, 0], ["Na", "4g", 0, 0.37, 0], ["Ba", "4h", 0, 0.1701, 0.5], ["U", "2d", 0, 0.5, 0.5], ["O", "4i", 0.2795, 0, 0.7099], ["O", "8j", 0.2028, 0.3665, 0.7222]]}}, "notes_on_the_results": {"notes": ["The lowest orders that were compared lie within 1 meV per magnetic atom of each other, so in this method the crystal would order only below about 10 K, if at all, unless other pairs of spins couple more strongly.", "Through its 6 O, Na1 shares edges with 4 Na, 4 Ba and 2 U, and corners with 4 Ba and 2 U. Through its 4 O, Na2 shares edges with 3 Na and 2 U, and corners with 8 Ba. Through its 6 O, Ba shares edges with 2 Na, 3 Ba and 3 U, and corners with 10 Na. Through its 6 O, U shares edges with 6 Na and 6 Ba, and corners with 2 Na.", "The magnetic order is undecided, since the lowest states are too close to rank with confidence.", "The gap depends on the order: in r²SCAN+U and on the same k-points, another state, with opposed spins and no net moment, has a gap that is 0.10 eV wider.", "Occupations of the f shells' natural orbitals, out of 1 for each spin, with U = 1 eV on uranium: U, majority 0.99, 0.24, 0.23, 0.22, 0.09, 0.08 × 2 and minority 0.18, 0.17 × 2, 0.09, 0.08 × 2, 0.00. These 5f orbitals are found without spin–orbit coupling, which would mix them, so the real states are combinations of them.", "The electrons with a U may settle in several states, and this is the lowest that a search found in this cell.", "The band gap is direct, at a point near k = (0, 0.6, 0). Both edges of the gap belong to the majority spin. The valence bands are as high at Γ, to within 0.01 eV. Here k is in the reciprocal axes of the conventional cell."]}, "run_times": {"relaxation_and_ground_state": ["The learned potential PET-OMat, first guess at the structure, which DFT may not use (12 atoms): 9 s on 4 vCPUs (AMD EPYC).", "r²SCAN+U single point, 11 runs: from 8 s (12 atoms, 40 k-points, light settings) to 38 s (24 atoms, 20 k-points, spin-polarised, light settings) on 4 vCPUs, summing to 3.5 min.", "r²SCAN+U single point, 4 runs (spin-polarised): from 12 s (12 atoms, 192 k-points) to 58 s (24 atoms, 96 k-points) on 16 vCPUs, summing to 2.0 min.", "r²SCAN+U search for the lowest filling of the orbitals, 2 runs (12 atoms, 18 k-points, spin-polarised, light settings): 6 to 82 s each on 4 vCPUs.", "r²SCAN+U relaxation (12 atoms, 40 k-points, spin-polarised, 7 steps): 25 s on 16 vCPUs (AMD EPYC).", "r²SCAN+U single point with band energies, 2 runs (12 atoms, 192 k-points, spin-polarised): 11 s (bands at 22 k-points) and 45 s (bands at 113 k-points) on 16 vCPUs.", "r²SCAN+U single point with band energies (12 atoms, 36 k-points, bands at 15 k-points, spin-polarised): 19 s on 4 vCPUs (AMD EPYC).", "r²SCAN+U+SOC single point with band energies, 2 runs (12 atoms, 36 k-points): 31 s (bands at 15 k-points) and 3.8 min (with a search for the band edges over many further k-points) on 16 vCPUs.", "Together these used 2.4 vCPU-hours."]}}